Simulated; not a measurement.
{"subject": "Segregation of C in place of Si to the coincidence interface of C54 TiSi2(001) with Ti-terminated TiN(111)", "series": ["Guests in place of Si at the coincidence interface of C54 TiSi2(001) with Ti-terminated TiN(111), in which the guest changes", "C in place of Si at the interfaces of TiSi2 (C54), in which the other material or the faces that meet changes"], "method": "Plane-wave PAW r²SCAN, at a cutoff of 510 eV, with no spin–orbit coupling, zero-point energy or entropy. The periodic cell has 259 sites and one guest for every 1.38 nm² of the interface, 12.6 Å from its images. Its size is fixed, and its second interface, whose atoms are held, is 13.0 Å away across the TiSi2. The learned potential PET-MAD proposed forms at the interface from 113 starts. r²SCAN relaxed 7 of those forms, mostly the likeliest to be lowest. The perfect crystal, in a cell of 96 sites, was searched likewise. Throughout, the perfect crystal included, the guest replaces one Si atom. It may prefer another sort of site, which isn't compared here. A guest beside a vacancy wasn't tried, and a large one may lie lower there. Nor was it tried on the sites of the TiN or inside that, where it may lie lower. Relaxations ran to 0.015 eV/Å, looser than the program's default, on 4 k-points with a Gaussian smearing of 0.25 eV. Each energy is a single point on 19 k-points, at a smearing of 0.15 eV, with a search for lower electronic states, extrapolated to no smearing. In those the program solves a few k-points and interpolates to the rest, which isn't its default, and the search's trials take a coarser mesh. The other cells' meshes are about as dense. The other methods are such single points on r²SCAN's lowest structures, scaled to their own volume of TiSi2: PBEsol (480 eV, lengths × 0.996) and RPBE (480 eV, lengths × 1.0114). Neighbours are an element's atoms up to 1.25 times as far as its nearest. A Bader charge is left out where the program warned that the basins are ill-defined. A segregation energy is a form's energy less that of the guest's lowest form in the perfect crystal, so a negative one means that the interface binds it. Whether the guest would dissolve or precipitate isn't tested.", "known_errors": "In our tests on 6 cases at interfaces, twice the area moved the lowest segregation energy by 0.04 eV on average (8% of the mean size, and at most 0.11 eV), and the change in the work of separation by 0.07 eV on average (8% of the mean size, and at most 0.18 eV). Harder searches on other potentials found a form over 0.05 eV lower, in the bulk or at the interface, in none of 20 random cases, and on the faces in 4 of 20. None of those tests had a compound wire or SiO2. ", "lab_check": "Too few measurements could be compared to pass or fail our segregation energies at interfaces. Against the only one, a loosely measured enthalpy at Al's interface with Al₂O₃, r²SCAN bound the guest too weakly, by 57% of the measured size.", "clean_interface": {"method": "r²SCAN", "surface_cells_of_wire_and_partner": [7, 19], "angle_between_their_shortest_lattice_vectors_deg": 4.2, "wire_strain_percent": 0, "partner_principal_strains_percent": [-3.1, -3.6], "wire_thickness_A": 13.0, "partner_thickness_A": 9.7, "wire_atoms_in_a_full_layer": 21, "wire_atoms_added_at_the_interface": 0, "wires_outer_layers": [{"atoms": 21, "spacing_from_the_partners_first_layer_A": 2.31}], "pairs_across_the_interface": {"Si-N": {"shortest_A": 3.43}, "Si-Ti": {"shortest_A": 2.47, "within_3.25_A": {"pairs_per_nm2": 26.2, "mean_A": 2.76}}, "Ti-N": {"shortest_A": 3.65}, "Ti-Ti": {"shortest_A": 2.58, "within_3.84_A": {"pairs_per_nm2": 21.8, "mean_A": 3.21}}}, "work_of_separation_J_m2": 3.96, "work_of_parting_one_layer_within_the_wire_J_m2": 2.94, "doubts": ["Some of these results are doubtful; see the notes after them."], "found_by": "learned potentials' searches over translations and the number of the wire's formula units, with the lowest forms relaxed in r²SCAN. The orientation and termination were chosen, and the interface was kept sharp.", "notes_on_the_results": {"doubts": ["It has an electronic state 0.27 eV a cell below the one in which it was relaxed."]}}, "doubts": ["Some of these results are doubtful; see the notes after them."], "in_the_perfect_crystal": [{"form": "off its site, with one Si site left empty 1.7 Å away", "r²SCAN": {"site_without_the_guest": {"neighbours": "5 Si at a mean 2.66 Å and 5 Ti at a mean 2.67 Å", "Voronoi_volume_A3": 13.9}, "guest_off_that_site_A": 1.73, "guest_to_neighbours_A": {"Si": [1.92, 1.92, 1.93], "Ti": [2.47, 2.55, 2.57, 2.61]}, "guest_Voronoi_volume_A3": 11.7, "largest_move_of_the_host_A": 0.23, "guest_Bader_charge_e": -2.54}}], "at_the_interface": [{"form": "off its site, 0.5 Å from the plane, with one Si site left empty 1.7 Å away", "such_places_per_nm2": 0.73, "r²SCAN": {"site_without_the_guest": {"neighbours": "4 Si at a mean 2.64 Å and 5 Ti at a mean 2.62 Å", "Voronoi_volume_A3": 14.0}, "guest_off_that_site_A": 1.68, "guest_to_neighbours_A": {"Si": [1.85], "Ti": [2.13, 2.24, 2.29, 2.34, 2.41]}, "guest_Voronoi_volume_A3": 11.5, "largest_move_of_the_host_A": 0.49, "guest_Bader_charge_e": -2.39, "segregation_energy_eV": -2.31}}, {"form": "off its site, 0.3 Å from the plane, with one Si site left empty 2.0 Å away", "such_places_per_nm2": 0.73, "r²SCAN": {"site_without_the_guest": {"neighbours": "5 Si at a mean 2.76 Å and 5 Ti at a mean 2.60 Å", "Voronoi_volume_A3": 14.2}, "guest_off_that_site_A": 1.99, "guest_to_neighbours_A": {"Si": [1.84], "Ti": [2.05, 2.14, 2.21, 2.22, 2.22]}, "guest_Voronoi_volume_A3": 10.3, "largest_move_of_the_host_A": 0.6, "guest_Bader_charge_e": -2.38, "segregation_energy_eV": -2.12}}, {"form": "off its site, 0.2 Å from the plane, with one Si site (the roomiest) left empty 1.8 Å away", "such_places_per_nm2": 0.73, "r²SCAN": {"site_without_the_guest": {"neighbours": "7 Ti at a mean 2.76 Å, 4 Si at a mean 2.81 Å and 3 N at a mean 3.95 Å", "Voronoi_volume_A3": 15.2}, "guest_off_that_site_A": 1.75, "guest_to_neighbours_A": {"Si": [1.87], "Ti": [2.06, 2.1, 2.13, 2.28]}, "guest_Voronoi_volume_A3": 11.5, "largest_move_of_the_host_A": 0.68, "segregation_energy_eV": -1.86}}, {"form": "off its site, 0.3 Å from the plane, with one Si site left empty 1.7 Å away", "such_places_per_nm2": 0.73, "r²SCAN": {"site_without_the_guest": {"neighbours": "7 Ti at a mean 2.76 Å and 4 Si at a mean 2.81 Å", "Voronoi_volume_A3": 15.2}, "guest_off_that_site_A": 1.69, "guest_to_neighbours_A": {"Si": [1.87], "Ti": [2.05, 2.08, 2.15, 2.25, 2.29]}, "guest_Voronoi_volume_A3": 10.2, "largest_move_of_the_host_A": 1.16, "guest_Bader_charge_e": -2.37, "segregation_energy_eV": -1.86}}, {"form": "in place of Si, 0.2 Å from the plane", "such_places_per_nm2": 0.73, "r²SCAN": {"site_without_the_guest": {"neighbours": "7 Ti at a mean 2.69 Å and 4 Si at a mean 2.81 Å", "Voronoi_volume_A3": 14.6}, "guest_off_that_site_A": 0.82, "guest_to_neighbours_A": {"Ti": [2.12, 2.15, 2.18, 2.18, 2.22, 2.25]}, "guest_Voronoi_volume_A3": 10.6, "largest_move_of_the_host_A": 0.96, "guest_Bader_charge_e": -2.01, "segregation_energy_eV": -1.78}}, {"form": "in place of Si, 0.3 Å from the plane", "such_places_per_nm2": 0.73, "r²SCAN": {"site_without_the_guest": {"neighbours": "4 Si at a mean 2.83 Å, 7 Ti at a mean 2.70 Å and 2 N at a mean 3.85 Å", "Voronoi_volume_A3": 14.7}, "guest_off_that_site_A": 0.83, "guest_to_neighbours_A": {"Ti": [2.16, 2.16, 2.19, 2.19, 2.19, 2.21], "N": [2.75]}, "guest_Voronoi_volume_A3": 10.5, "largest_move_of_the_host_A": 1.14, "guest_Bader_charge_e": -1.99, "segregation_energy_eV": -1.41}}, {"form": "off its site, 2.2 Å from the plane, with one Si site (the tightest) left empty 1.8 Å away", "such_places_per_nm2": 0.73, "r²SCAN": {"site_without_the_guest": {"neighbours": "5 Si at a mean 2.61 Å and 5 Ti at a mean 2.67 Å", "Voronoi_volume_A3": 13.6}, "guest_off_that_site_A": 1.79, "guest_to_neighbours_A": {"Si": [1.89, 1.93, 1.97], "Ti": [2.31, 2.33, 2.38]}, "guest_Voronoi_volume_A3": 11.1, "largest_move_of_the_host_A": 0.2, "guest_Bader_charge_e": -2.51, "segregation_energy_eV": -0.8}}], "lowest_form": {"segregation_energy_eV": {"r²SCAN": -2.31, "PBEsol": -2.3, "RPBE": -2.14}, "agreement": "The methods agree on the sign. In r²SCAN, PBEsol and RPBE the interface binds the guest. They span 0.17 eV, or 7% of the largest."}, "cohesion": {"method": "The cell is parted between its two materials by 13 Å of vacuum, with a dipole correction, and relaxed. The change in the work of separation is the guest's energy on the faces less that in its lowest form at the interface (Rice and Wang's measure), so a positive one strengthens it and a negative one embrittles it. This is ideal brittle parting, with no plasticity, and it matters only as far as the guest gathers there. r²SCAN relaxed 5 of the potential's forms on the faces. The two materials stay joined at the cell's second interface.", "lab_check": "This sort missed its lab check, of the sign of a guest's effect on adhesion. With the guest in the lowest form that counted on either face, r²SCAN (in some cases r²SCAN+rVV10) had the right sign in 12 of 13 cases where it lowers a measured adhesion, and in 6 of 11 where it raises one (3 of 11 before we found values on oxides' faces unsound, and stopped counting them). With the guest kept on the wire's face those were 9 of 13 and 9 of 11. Most of the measurements are loose, and a bare face can be far more reactive than a real one.", "doubts": ["Some of these results are doubtful; see the notes after them."], "with_the_guest_on_the_face_of_the_wire": {"form": "in place of Si, 0.6 Å beneath the outermost plane of the face of TiSi2, though open to the vacuum", "r²SCAN": {"site_without_the_guest": {"neighbours": "2 Si at a mean 2.35 Å and 3 Ti at a mean 2.68 Å"}, "guest_off_that_site_A": 0.72, "guest_to_neighbours_A": {"Si": [1.8, 1.81], "Ti": [2.15, 2.19, 2.32]}, "largest_move_of_the_host_A": 1.29, "guest_Bader_charge_e": -2.64, "change_in_work_function_eV": -0.1, "segregation_energy_eV": -3.03}, "change_in_work_of_separation_eV_per_guest": {"r²SCAN": -0.73, "RPBE": -0.87}, "at_this_coverage": {"r²SCAN": {"J_m2": -0.08, "percent_of_the_clean_work": -2.1}}}, "with_the_guest_on_the_face_of_the_other_material": {"form": "1.2 Å beyond the outermost plane of the face of TiN, with one Si site left empty on the other face", "r²SCAN": {"site_without_the_guest": {"neighbours": "4 Si at a mean 2.75 Å and 4 Ti at a mean 2.68 Å"}, "guest_to_neighbours_A": {"Ti": [1.98, 1.98, 1.98]}, "largest_move_of_the_host_A": 0.26, "guest_Bader_charge_e": -1.57, "change_in_work_function_eV": 0.12, "segregation_energy_eV": -2.42}, "change_in_work_of_separation_eV_per_guest": {"r²SCAN": -0.12, "PBEsol": -0.03, "RPBE": -0.41}, "at_this_coverage": {"r²SCAN": {"J_m2": -0.01, "percent_of_the_clean_work": -0.4}}, "agreement": "In r²SCAN and RPBE it lowers the work of this parting, which isn't the easiest. In PBEsol the value is within 0.05 eV of zero. They span 0.38 eV, or 93% of the largest."}, "notes_on_the_results": {"doubts": ["Relaxed again without the guest, the host of the form on the TiSi2 ends in another form, 0.09 eV below the clean parted cell in r²SCAN. The guest's energies there count from that host. If it takes that form only once the guest has gone, they're too high by as much.", "In r²SCAN, PBEsol and RPBE, on the faces, the cell without the guest is magnetic, and the guest can change its moments.", "The clean TiSi2 parts more easily within itself, so this isn't where the joint would break, and its own atoms may also gain by staying on the other face."]}}, "structure": {"about": "The lowest form at the interface, relaxed in r²SCAN, in Å, from the guest outwards. The interface is normal to z.", "cell": [[11.873, 4.132, 0.0], [2.315, 12.397, 0.0], [-0.488, -0.307, 22.745]], "atoms": "C 0.00 0.00 0.00; Si -1.52 0.82 -0.65; Ti 1.33 -0.78 1.47; Ti 1.12 1.79 -0.75; Ti -1.51 -0.59 1.61; Ti -1.00 -1.99 -0.73; Ti 0.06 1.76 1.64; Ti -0.07 -0.13 -2.73; N -0.12 -1.55 2.79; N 1.48 0.84 2.79; N -1.39 1.05 2.85; Si 3.48 0.40 -0.59; Si -3.44 -1.07 -0.56; Ti -0.26 -3.27 1.64; Si -1.50 3.30 -0.57; Ti 3.00 1.62 1.61; Si -0.18 2.62 -2.75; Ti -2.73 2.04 1.68; Si 2.34 1.19 -2.82; Si 1.15 -3.73 -0.51; Si 2.28 -1.53 -2.87; Si -2.50 1.25 -2.85; Si 0.00 -2.86 -2.83; Si -2.45 -1.57 -2.79; Ti -0.01 0.11 4.04; Ti 3.49 -2.27 -0.78; N 2.74 -1.75 2.81; N -3.03 -1.29 2.84; Ti -3.83 1.92 -0.76; N 0.25 3.46 2.81; Ti -3.11 -2.89 1.58; Ti 2.63 -3.43 1.68; Ti 4.23 -1.01 1.66; Si 3.44 3.18 -0.55; Ti -4.46 -0.34 1.67; Ti 1.81 4.14 1.65; Ti -1.09 4.43 1.65; Ti -1.63 -2.27 4.04; Ti 1.25 -2.48 4.05; Si -1.26 -4.71 -0.64; Ti 2.87 -0.09 4.03; Si 0.77 4.90 -0.51; Ti -2.89 0.35 4.06; Ti 1.60 2.52 4.03; Ti -1.27 2.75 4.06; Si -0.07 1.23 -4.93; N -1.76 -3.95 2.81; N 1.14 -4.12 2.88; Si -0.12 -1.52 -4.93; N 4.34 0.64 2.85; N -4.26 1.31 2.85; Ti 2.21 3.98 -2.71; N 3.13 3.24 2.87; N -2.65 3.71 2.79; Si -3.77 -3.81 -0.67; Ti 4.67 -0.16 -2.82; Ti 2.29 -0.15 -5.00; Ti -2.50 3.96 -2.90; Ti -2.48 -0.17 -4.93; Ti -4.84 -0.17 -2.71; N 1.36 -0.81 5.32; N -1.51 -0.60 5.33; Ti 2.28 -4.30 -2.78; N 0.11 1.79 5.32; Ti -2.48 -4.28 -2.86; Si 4.59 2.58 -2.78; Si 2.21 2.58 -4.93; Si -0.14 5.39 -2.82; Si -2.54 2.56 -5.00; Si 2.32 -2.89 -4.94; Ti -1.84 -5.67 1.62; Si 4.64 -2.89 -2.92; Si -2.43 -2.88 -4.96; N -0.25 -3.21 5.35; Ti 5.87 2.00 -0.70; Si -4.77 -2.89 -2.80; N 2.98 1.57 5.32; Si -4.97 2.62 -2.85; Ti 4.61 3.97 1.64; Si -0.17 -5.67 -2.76; Ti -0.13 3.96 -4.95; N -2.77 2.02 5.34; Ti -0.36 -4.87 4.09; Ti 4.16 -2.70 4.03; Ti -4.49 -2.05 4.08; Ti 4.48 2.30 4.08; Ti -4.15 2.97 4.05; Ti -0.08 -4.29 -4.92; N -4.58 -3.70 2.83; Ti 0.35 5.13 4.06; N 4.03 -4.38 2.82; N 1.85 5.84 2.85; Ti 3.35 5.88 -0.70; Ti -0.13 -1.55 6.63; Ti 1.49 0.85 6.59; Ti -1.39 1.07 6.61; N 2.64 -3.42 5.34; Ti -6.01 -2.80 1.79; N -3.12 -2.99 5.35; N 4.25 -1.04 5.32; N -4.39 -0.37 5.35; Si 4.70 1.26 -4.97; Ti -3.24 -4.65 4.05; Si 4.63 -1.53 -5.00; N 1.72 4.19 5.32; Si -4.83 1.21 -4.92; N -1.16 4.41 5.33; Si -4.90 -1.53 -4.93; Ti 3.22 4.91 4.08; Si -1.24 -0.81 -7.07; Si 1.03 0.53 -7.13; N 5.98 3.03 2.88; Ti -4.72 -5.32 1.64; Ti 2.74 -1.77 6.58; Ti -3.01 -1.32 6.62; Ti 0.21 3.47 6.59; Ti -1.31 1.90 -7.10; Si 5.78 4.70 -0.52; Ti 1.10 -2.22 -7.06; Ti -3.81 -6.42 -0.78; Si 4.65 5.36 -2.76; Si 2.29 5.35 -4.91; Ti 3.35 6.61 1.78; N -3.36 -6.31 2.84; N -0.02 0.11 7.82; Si -6.11 -4.88 -0.52; Ti 4.63 3.97 -4.93; N 4.73 5.64 2.87; Ti -1.74 -3.92 6.65; Ti 1.12 -4.15 6.65; Si 1.11 3.28 -7.12; Ti 4.37 0.64 6.59; Si -2.48 -5.68 -4.97; N -1.86 -5.60 5.34; Ti 3.11 3.25 6.58; Si -3.72 0.48 -7.06; Si 3.52 -0.81 -7.14; Ti -4.26 1.31 6.65; Si -4.89 -5.68 -2.90; Ti -2.65 3.69 6.63; Si -1.30 -3.63 -7.06; N 4.61 3.98 5.35; Ti 3.44 1.91 -7.12; Ti -4.84 -4.26 -4.98; Ti -3.66 -2.23 -7.09; N 2.86 -0.09 7.80; N 1.24 -2.46 7.85; N 1.61 2.53 7.79; N -2.89 0.37 7.83; N -1.24 2.71 7.82; N -1.63 -2.29 7.90; N -6.00 -2.77 5.35; Si -1.34 4.64 -7.08; Ti -6.12 -4.44 4.07; Si -3.67 3.30 -7.09; Si 3.44 -3.59 -7.09; Si 1.14 -4.99 -7.06; Ti 6.10 4.70 4.08; Ti -4.64 -3.71 6.62; Ti 4.03 -4.36 6.63; N -4.73 -5.38 5.33; Ti 6.21 6.31 1.63; Ti 1.83 5.86 6.61; Si 3.38 4.62 -7.08; N 3.34 6.59 5.35; Ti -1.55 -0.61 9.00; N -6.23 -6.11 2.79; Ti 0.19 1.75 9.01; Ti 1.38 -0.76 9.05; N 4.14 -2.72 7.80; N -0.38 -4.87 7.89; N 4.46 2.31 7.80; N -4.53 -2.04 7.86; Si 1.15 -0.88 -9.22; Ti 1.05 6.01 -7.08; N 0.31 5.12 7.84; Si -3.61 -4.97 -7.08; Si -1.35 0.52 -9.27; N -4.15 2.97 7.89; Ti 5.99 3.04 6.64; Si 5.73 7.49 -0.55; Ti -4.85 -7.05 4.03; Si 4.56 6.70 -4.92; Ti -1.30 -2.21 -9.17; Ti 1.04 1.90 -9.34; Ti 2.98 1.58 9.03; Ti -2.72 2.04 9.03; N -3.24 -4.66 7.84; Ti 4.84 7.32 4.09; Ti -0.20 -3.20 9.15; Ti -3.36 -6.33 6.62; Si 5.86 3.28 -7.10; N 3.24 4.91 7.82; Si -4.81 -7.02 -5.00; Si -1.30 3.31 -9.24; Ti 4.24 -1.05 8.89; Si 1.11 -3.63 -9.16; Ti 4.73 5.64 6.64; Si 3.42 0.51 -9.29; Ti 2.63 -3.40 8.99; Si -6.11 -7.82 -0.95; Si -3.63 -0.86 -9.25; Ti 1.73 4.21 8.88; Ti -4.35 -0.37 9.04; Si -6.08 -3.60 -7.14; Ti -3.67 1.87 -9.16; Ti -3.20 -3.01 9.05; Ti -1.15 4.32 9.08; Ti 3.49 -2.23 -9.28; Ti -6.40 -7.77 1.52; N 6.23 6.37 5.35; Si 0.99 4.64 -9.27; Si 3.48 3.30 -9.28; Si -1.22 -4.98 -9.17; Si -3.66 -3.64 -9.24; Ti -1.88 -5.65 9.05; N -6.13 -4.42 7.83; Ti 4.59 3.93 9.06; Ti 5.80 6.03 -7.04; Ti -6.23 -6.11 6.59; N 6.11 4.71 7.88; Ti 5.86 1.90 -9.34; Ti -6.10 -2.73 9.02; Ti -6.02 -6.34 -7.11; Ti 0.01 -0.18 -11.32; N -6.35 -7.77 5.33; Si 1.79 0.85 11.19; Si -0.89 2.35 11.22; Si -0.02 -2.85 -11.14; Ti -4.75 -5.31 9.07; Si 1.85 -1.96 11.22; Ti 3.42 6.03 -9.25; N -4.84 -7.03 7.88; Ti 3.34 6.56 9.01; Si -2.84 -1.74 11.24; Si -3.18 0.85 11.26; Ti -3.65 -6.37 -9.19; N 4.84 7.31 7.86; Ti 6.98 8.10 -5.00; Si 5.75 4.67 -9.19; Si -5.96 -4.97 -9.28; Si 4.10 2.34 11.23; Ti 2.18 3.84 -11.37; Ti -2.61 3.91 -11.30; Ti -2.31 -4.23 -11.28; Ti 2.29 -4.30 -11.30; Ti 4.71 -0.05 -11.37; Ti -4.98 -0.19 -11.28; Si 4.14 -3.20 11.21; Si -0.61 5.22 11.35; Si -5.04 -3.38 11.20; Ti 6.19 6.37 9.15; Si 1.80 6.30 11.21; Si 4.14 5.16 11.22; Si 5.80 7.42 -9.15; Ti -6.33 -7.72 9.05; Si -6.07 -7.76 -9.20; Si -5.38 -6.15 11.36; Si 6.94 6.67 -11.13"}, "notes_on_the_results": {"doubts": ["In r²SCAN, at the interface, the final single point has forces of up to 0.47 eV/Å, so the form may lie somewhat lower.", "In r²SCAN, PBEsol and RPBE, at the interface, the cell without the guest is magnetic, which may be an artefact."]}, "run_times": ["relaxations with the learned potential PET-MAD, which propose the guest's sites, 3 runs (96 to 259 atoms): 109 to 1,525 s each on 16 vCPUs (AMD EPYC, Intel Xeon).", "r²SCAN relaxation, 5 runs (96 atoms): 71 to 350 s each on 8 vCPUs (AMD EPYC, Intel Xeon).", "r²SCAN single point, with a search for lower electronic states, in the DFT code, 2 runs (96 atoms): 318 to 498 s each on 8 vCPUs (AMD EPYC, Intel Xeon).", "PBEsol stresses of the perfect crystal, for its lattice, in the DFT code (6 atoms): 76 s on 16 vCPUs (AMD EPYC).", "PBEsol single point, with a search for lower electronic states, in the DFT code, 2 runs (96 atoms): 167 to 182 s each on 8 vCPUs (AMD EPYC).", "RPBE stresses of the perfect crystal, for its lattice, in the DFT code (6 atoms): 59 s on 16 vCPUs (AMD EPYC).", "RPBE single point, with a search for lower electronic states, in the DFT code, 2 runs (96 atoms): 148 to 241 s each on 8 vCPUs (AMD EPYC).", "r²SCAN relaxation, 2 runs (259 atoms): 18 to 73 s each on one H200.", "r²SCAN relaxation, 13 runs (259 atoms): 518 to 1,803 s each on 16 vCPUs (AMD EPYC, Intel Xeon).", "r²SCAN single point, with a search for lower electronic states, in the DFT code, 2 runs (259 atoms): 107 to 141 s each on one H200.", "r²SCAN single point, with a search for lower electronic states, in the DFT code, 10 runs (259 atoms): 89 to 172 s each on one H100.", "PBEsol single point, with a search for lower electronic states, in the DFT code, 4 runs (259 atoms): 118 to 237 s each on one H100.", "PBEsol single point, with a search for lower electronic states, in the DFT code, 2 runs (259 atoms): 117 to 216 s each on one H200.", "RPBE single point, with a search for lower electronic states, in the DFT code, 4 runs (259 atoms): 58 to 212 s each on one H100.", "RPBE single point, with a search for lower electronic states, in the DFT code, 2 runs (259 atoms): 80 to 159 s each on one H200.", "r²SCAN relaxation, 9 runs (259 atoms): 72 to 158 s each on one H100."]}